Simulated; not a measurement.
{"formula": "La3NiPt", "space_group": "C2/m", "property": "plasma frequency and Fermi velocity", "method": {"name": "r²SCAN", "program": "The DFT code and BoltzTraP2 26.3.1", "known_error": "In our tests on 28 metals, its plasma frequencies missed the measured ones by 13% in the median and were mostly too high, most of all in the magnets Fe and FeSn, at 1.7 and 2.6 times the measured."}, "notes": ["BoltzTraP2 interpolated the bands from 4521 irreducible k-points. The sums over the Fermi surface are at 300 K, without spin–orbit coupling. The plasma frequency is Drude's, unscreened. All electrons are taken to have one mean free path λ, which isn't calculated. Correlations that make electrons heavier are left out.", "These are the figures of the magnetic order that is given, and can change much with that order."], "caution": "The crystal's structure or ground state is in some doubt; see the notes after the results.", "values": {"plasma_frequency_eV": 2.62, "rms_fermi_velocity_1e5_m_per_s": 2.85, "resistivity_times_mean_free_path_1e-16_ohm_m2": 22.0, "lowest_plasma_frequency_eV": 2.23, "highest_plasma_frequency_eV": 3.05, "resistivity_times_mean_free_path_along_best_axis_1e-16_ohm_m2": 16.5, "resistivity_times_mean_free_path_along_worst_axis_1e-16_ohm_m2": 29.5, "spin_polarisation_of_current_percent": 5}, "structure": {"cell": {"a": 20.672, "b": 3.998, "c": 6.804, "beta": 101.76}, "sites": [["La", "4i", -0.0015, 0, 0.2505], ["La", "4i", 0.1834, 0, 0.1191], ["La", "4i", 0.3577, 0, 0.4268], ["Ni", "4i", 0.2347, 0, 0.6073], ["Pt", "4i", 0.4213, 0, 0.947]], "relaxed_in": "r²SCAN", "starting_structure": "a calculated one from the Alexandria database"}, "ground_state": {"method": "r²SCAN", "program": "dft", "energy_above_hull_meV_per_atom": 57, "magnetic_order": "ferromagnetic"}, "notes_on_the_results": {"notes": ["The plasma frequency is 3.05 eV along b, 2.51 at 25° from the normal to the ab plane and 2.23 at 8° from [10−1], with a root mean square of 2.62.", "The resistivity times λ is 16.5 × 10⁻¹⁶ Ω m² along b, 23.8 at 23° from the normal to the ab plane and 29.5 at 6° from [10−1], with a harmonic mean of 22.0.", "The mean plasma frequency is 1.89 eV for the majority spin and 1.81 eV for the minority spin, which add in squares. In these sums the two spins have 0.42 and 0.46 states per eV and atom, with root-mean-square velocities of 2.99 and 2.72 × 10⁵ m/s. With one relaxation time, the current's spin polarisation is 5%, in favour of the majority spin.", "The remaining notes are on the crystal's structure and ground state.", "Another structure of this formula, one from Alexandria in space group P2_1/m, lies 22 meV per atom below the crystal.", "DFT often gives a metal weak moments that the real one lacks, so this one's may not be real."]}, "run_times": {"this_property": ["r²SCAN single point with band energies, 20 runs (10 atoms, 405 k-points, spin-polarised): from 51 s to 4.4 min (both of those: bands at 565 k-points) on 16 vCPUs, summing to 51 min.", "BoltzTraP2, band interpolation and Boltzmann transport, 4 runs (10 atoms, 16 bands): from 3 s (86 irreducible k-points) to 22 s (1,785 irreducible k-points) on 4 vCPUs (AMD EPYC), summing to 33 s.", "BoltzTraP2, band interpolation and Boltzmann transport (10 atoms, 16 bands, 4,521 irreducible k-points): 51 s on 32 vCPUs (Intel Xeon).", "Together these used 14 vCPU-hours."]}}